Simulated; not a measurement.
{"formula": "Ca4Se3", "space_group": "R-3m", "property": "relaxed structure and formation energy", "method": {"name": "r²SCAN+rVV10", "program": "dft", "known_error": "On layered crystals in our tests, it missed measured formation enthalpies by 0.08 eV per atom and volumes by 1.9% on average. Its competing phases and elements may have used any of our builds. Put on one zero, their energies agreed within 0.13 meV per atom in nine of ten, but about one magnetic run in fifty ended in another state."}, "notes": ["A learned potential took the relaxation's first steps, and DFT finished it. No distortion of lower symmetry was looked for, except any that an order of spins or orbitals brings, so the crystal may be unstable against one.", "The hull is built from a list of measured and predicted phases of these elements, in the same method. Most of those were relaxed by a learned potential and then loosely by DFT, which in a few left the potential's cell as it was.", "A label such as Ca1 counts that element's sites, in the structure's order.", "The formation energy is relative to fcc Ca and trigonal Se.", "Our list of phases has no other structure of this formula, so none was compared."], "caution": "Some of these results are doubtful; see the notes after them.", "structure": {"cell": {"a": 4.134, "c": 40.603}, "sites": [["Ca", "6c", 0, 0, 0.1272], ["Ca", "6c", 0, 0, 0.3755], ["Se", "3a", 0, 0, 0], ["Se", "6c", 0, 0, 0.2485]], "relaxed_in": "r²SCAN+rVV10", "before_relaxation": {"source": "a calculated one from the Alexandria database", "space_group": "R-3m", "cell": {"a": 4.169, "c": 40.802}, "sites": [["Ca", "6c", 0, 0, 0.1274], ["Ca", "6c", 0, 0, 0.3756], ["Se", "3a", 0, 0, 0], ["Se", "6c", 0, 0, 0.2481]]}}, "values": {"formation_energy_eV_per_atom": -1.954, "energy_above_hull_meV_per_atom": 49, "cohesive_energy_eV_per_atom": 4.38, "band_gap_eV": 0.0, "states_at_fermi_level_per_eV_per_atom": 0.14, "unenhanced_sommerfeld_coefficient_mJ_per_K2_per_mol_of_atoms": 0.33, "density_g_per_cm3": 3.29, "volume_Å3_per_atom": 28.62, "magnetic_order": "none", "dimensions_of_bonding": 2, "is_polar": false, "nearest_neighbours_Å": {"Ca–Se": 2.94}, "neighbours": {"Ca1": "3 Se at 2.94 Å [CaSe₃, with angles of 89°]", "Ca2": "6 Se (3 at 2.94 and 3 at 2.95 Å) [CaSe₆ octahedron]", "Se1": "6 Ca at 2.94 Å", "Se2": "6 Ca (3 at 2.94 and 3 at 2.95 Å)"}, "shortest_distances_of_other_pairs_Å": {"Ca–Ca": 3.99}, "lowest_mixture_of_other_formulas": [{"formula": "CaSe", "space_group": "Fm-3m", "share_of_atoms": 0.857, "formation_energy_eV_per_atom": -2.337, "structure_is_from": "the Materials Project"}, {"formula": "Ca", "share_of_atoms": 0.143}], "energy_above_that_mixture_meV_per_atom": 49}, "notes_on_the_results": {"notes": ["The states at the Fermi level are averaged over about 0.1 eV. Its bands overlap so little that this average may be what gives it most of them, so they and the Sommerfeld coefficient are only rough.", "Through its 3 Se, Ca1 shares edges with 3 Ca, and corners with 9 Ca (Ca–Se–Ca 89 to 180°). Through its 6 Se, Ca2 shares edges with 12 Ca, and corners with 6 Ca (Ca–Se–Ca 180°).", "The strongest bonds, judged by their lengths, form layers, and the shortest contact between those is Ca–Ca at 3.99 Å.", "The relaxed crystal is itself among the listed phases, one from Alexandria.", "No moments survive from a start with parallel spins.", "It has no gap, as the valence and conduction bands overlap, by at least 0.20 eV.", "Its bands, in r²SCAN+rVV10, touch or overlap only slightly, and that functional can close a real gap.", "The Ca–Ca contact of 3.99 Å isn't counted as a bond, but is at most 5% longer than the bonds in Ca metal, so the crystal's bonding may well be three-dimensional after all."]}, "run_times": {"relaxation_and_ground_state": ["The learned potential PET-MAD, first guess at the structure, which DFT may not use (7 atoms): 14 s on 4 vCPUs (AMD EPYC).", "r²SCAN+rVV10 single point, 3 runs (7 atoms): from 7 s (196 k-points, light settings) to 14 s (196 k-points, spin-polarised, light settings) on 4 vCPUs (Intel Xeon), summing to 30 s.", "r²SCAN+rVV10 relaxation, 2 runs (7 atoms): 11 s (432 k-points, 3 steps) and 12 s (196 k-points, 5 steps) on 4 vCPUs (Intel Xeon).", "r²SCAN+rVV10 single point with band energies, 2 runs (7 atoms, 256 k-points): 11 s (bands at 29 k-points) and 13 s (bands at 111 k-points) on 4 vCPUs.", "r²SCAN+rVV10 single point with band energies (7 atoms, 256 k-points, bands at 439 k-points): 3 s on one H100 GPU.", "Together these used 6.1 vCPU-minutes and 3 s of an H100."]}}